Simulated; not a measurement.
{"formula": "RbMn3O8", "space_group": "C2/m", "property": "Bader charges", "method": {"name": "r²SCAN+U (U = 1.7 eV on Mn), with Bader's analysis of the density", "program": "our DFT code", "known_error": "In our tests on over 100 crystals, our DFT code's and VASP's mean charges of an element differed by 0.01 e in the median, and by about 0.3 e at most, in perchlorates, where our DFT code's match a calculation with all the electrons."}, "notes": ["Sites are numbered by element in the order of the structure's list, and are given only where an element's atoms differ by 0.05 e or more.", "A Bader charge is not an oxidation state: in a salt it's usually smaller, and in an alloy it also counts how the atoms share the space.", "Our own script averages the atoms' charges, and gives any maximum of the density on a bond between two like atoms of a non-metal or metalloid to those atoms.", "The remaining notes are on the crystal's structure and ground state.", "In our tests on oxides, the gap in r²SCAN with a U missed measured ones by 0.5 eV on average, and was about as often too wide as too narrow.", "r²SCAN+U can choose the wrong magnetic order, or give one to a crystal that really has none."], "caution": "The crystal's structure or ground state is in some doubt; see the notes after the results.", "values": {"mean_charges_e": {"Rb": 0.91, "Mn": 2.03, "O": -0.87}, "charges_of_unlike_sites_e": {"O1": -0.87, "O2": -0.79, "O3": -0.92}, "mean_basin_volumes_Å3": {"Rb": 25.7, "Mn": 7.4, "O": 15.2}}, "structure": {"cell": {"a": 8.045, "b": 5.423, "c": 8.048, "beta": 99.07}, "sites": [["Rb", "2a", 0, 0, 0], ["Mn", "2c", 0, 0, 0.5], ["Mn", "4i", 0.3921, 0, 0.6912], ["O", "4i", 0.2355, 0, 0.5257], ["O", "4i", 0.3244, 0, 0.8675], ["O", "8j", -0.0078, 0.2458, 0.3267]], "relaxed_in": "r²SCAN+U (U = 1.7 eV on Mn)", "starting_structure": "a guess, made by putting other elements into another crystal's structure, and relaxing or resizing it with learned potentials"}, "ground_state": {"method": "r²SCAN+U", "program": "our DFT code", "energy_above_hull_meV_per_atom": 218, "magnetic_order": "antiferromagnetic", "kind_of_order_is_decided_in_this_method": false}, "notes_on_the_results": {"notes": ["The basins leave out 2% of the cell, where the density is under 0.001 electrons per bohr³.", "The remaining notes are on the crystal's structure and ground state.", "The magnetic order is undecided, since the lowest states are too close to rank with confidence.", "In its magnetic order, a distortion shifts atoms by up to 0.04 Å, which is averaged out in the structure that is given."]}, "run_times": {"this_property": ["Our DFT code, r²SCAN+U single point with Bader charges (48 atoms, 144 k-points, spin-polarised): 10 min on 16 vCPUs (Intel Xeon)."]}}